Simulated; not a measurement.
{"formula": "NaGaGe2O6", "space_group": "C2/c", "property": "band gap", "method": {"name": "HSE06, without phonons or spin–orbit coupling, but for the values that name the coupling", "program": "dft"}, "notes": ["Coordinates of k are in the reciprocal axes of the conventional cell."], "values": {"band_gap_eV": 4.8, "gap_type": "indirect", "valence_top_at": "zone-boundary point k = (1, 0, 0)", "conduction_bottom_at": "Γ", "least_direct_gap_eV": 5.05, "least_direct_gap_at": "Γ", "band_gap_with_spin_orbit_eV": 4.8}, "structure": {"cell": {"a": 9.92, "b": 8.81, "c": 5.465, "beta": 107.34}, "sites": [["Na", "4e", 0, 0.1959, 0.25], ["Ga", "4e", 0, 0.593, 0.25], ["Ge", "8f", 0.2116, 0.0962, 0.7734], ["O", "8f", 0.1034, 0.4188, 0.1269], ["O", "8f", 0.1374, 0.0132, 0.9946], ["O", "8f", 0.142, 0.2749, 0.692]], "relaxed_in": "r²SCAN", "starting_structure": "a measured one from the Crystallography Open Database"}, "ground_state": {"method": "r²SCAN", "program": "dft", "energy_above_hull_meV_per_atom": 0, "band_gap_eV": 3.66, "magnetic_order": "none"}, "notes_on_the_results": {"notes": ["Spin–orbit coupling doesn't change the gap in r²SCAN on this structure, and so is taken not to change HSE06's."], "on_the_method": {"known_error": "In our tests on crystals other than halides to which it gave 4 to 6 eV, HSE06 missed 14 measured band gaps by 0.4 eV on average, nearly always too narrow, and 28 edges of absorption by as much, either way."}}, "run_times": {"this_property": ["HSE06 single point with band energies (20 atoms, 30 k-points, bands at 4 k-points): 37 s on 16 vCPUs (Intel Xeon).", "r²SCAN+SOC single point with band energies (20 atoms, 45 k-points, with a search for the band edges over many further k-points): 14 s on 16 vCPUs (AMD EPYC).", "Together these used 14 vCPU-minutes.", "Of these, the runs added for a study of the band edges with spin–orbit coupling (methods run: r²SCAN+SOC) used 3.7 vCPU-minutes.", "A calculation may also rest on runs that weren't added for it."]}}